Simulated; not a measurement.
{"formula": "InAl3Sb4", "space_group": "P-43m", "property": "a calculation that gave no result", "of": {"calculation": "a search for hops corrected by DFT", "settings": {"ion": "Sb", "by": "interstitial", "charge": 0, "directions": 1}}, "method": {"name": "a search for hops corrected by DFT, for the crystal as relaxed in r²SCAN+rVV10", "program": "UPET 0.3.1, and the DFT code"}, "notes": ["The remaining notes are on the crystal's structure and ground state.", "Without spin–orbit coupling, a narrow gap in r²SCAN+rVV10 of a compound of Sb, Te, Hg or Tl can be too wide as well as too narrow.", "With spin–orbit coupling a gap in r²SCAN+rVV10 is usually too narrow, so it needn't be nearer the real one than the gap without."], "caution": "Some of these results are doubtful; see the notes after them.", "structure": {"cell": {"a": 6.245}, "sites": [["In", "1a", 0, 0, 0], ["Al", "3c", 0, 0.5, 0.5], ["Sb", "4e", 0.2582, 0.2582, 0.2582]], "relaxed_in": "r²SCAN+rVV10", "starting_structure": "an ordered model of a disordered alloy, made by putting other elements into a structure from the Materials Project or the Crystallography Open Database and relaxing it with the learned potential PET-OMat"}, "ground_state": {"method": "r²SCAN+rVV10", "program": "dft", "energy_above_hull_meV_per_atom": 6, "magnetic_order": "none"}, "notes_on_the_results": {"notes": ["No barrier is given for interstitial Sb in a neutral cell, since DFT didn't settle the saddle in 10 steps from the learned potential's structure. The search ran in the learned potential PET-MAD, in a supercell of 64 atoms that repeats every 12.5 Å, with the crystal's lattice held. The supercell is neutral, but its interstitial may pass charge to the crystal's bands, and a real one may be charged. As the potential relaxes it in this supercell, without DFT, the interstitial can rest in several forms. Form A is a pair of Sb atoms 2.76 Å apart that share one Sb site. Form B, which is 0.12 eV higher, is at (0.20, 0.32, 0.60), with 1 Al at 2.54 Å and 2 Sb at 2.74 to 2.90 Å. Form C, which is 0.25 eV higher, is at (0.25, 0.25, 0.75), with 3 Al at 2.84 Å and 1 In at 2.98 Å. Form D, which is 0.25 eV higher, is a pair of Sb atoms 2.76 Å apart that share one Sb site. In r²SCAN+rVV10, form D is the lowest, and form A is 0.06 eV higher, form B is 0.06 eV higher and form C is 0.72 eV higher. Energies are counted from the interstitial's lowest form, and the potential's values, in the same supercell, are in brackets. Those, and the lengths of the hops, come from structures that the potential relaxed and DFT didn't. The interstitial's hops calculated in r²SCAN+rVV10 are one from form D to form B, in which 2 atoms move together, by 1.59 and 1.54 Å, with its saddle at 0.08 eV (0.43); one from form A to form B, in which 2 atoms move together, by 2.14 and 1.51 Å, at 0.18 eV (0.42); one from form A to form C, in which 2 atoms move together, by 2.48 and 1.51 Å, at 0.18 eV (0.42); one from form A to form B, in which 2 atoms move together, by 2.64 and 1.51 Å, at 0.70 eV (0.43); one from form A to form B, in which 2 atoms move together, by 1.80 and 1.51 Å, at 1.30 eV (0.43). DFT's steps broke off before they had settled the saddle at 1.30 eV, so that energy is only the last step's, and is no result. The potential's own energies, on structures that it relaxed and DFT didn't, give 0.43 eV in this supercell. DFT has no energy for the saddle that limits the path, and each figure that it has comes from a run that broke down, so it is no result. For such a defect a potential can be much farther from DFT than for a simple ion in a salt. In the supercell the potential has 0.43 eV for the saddle that limits its own easiest path, and on the same structures, with no atom moved, a second potential, PET-OMat, has 0.31 eV.", "In hindsight, the atoms don't move in step in the hop whose moves are 2.64 and 1.51 Å, though they're said to move together. At the top of its path, at least one of them has under a third of the fastest one's pace, for the length of its move."]}, "run_times": {"this_calculation": ["The learned potential PET-MAD, relaxations and nudged elastic bands for an interstitial's hops (65 atoms, at least 23 paths, minima and saddles relaxed again with 257 atoms): 54 min on 16 vCPUs (AMD EPYC).", "The learned potential PET-MAD, finite-difference Hessian to precondition DFT's steps, 9 runs (65 atoms): 41 to 46 s each on 4 vCPUs (Intel Xeon), summing to 6.5 min.", "r²SCAN+rVV10 single point, 33 runs (65 atoms, 1 k-point, spin-polarised): 14 to 48 s each on 16 vCPUs, summing to 13 min.", "Together these used 18 vCPU-hours."]}}